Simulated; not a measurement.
{"formula": "Sr(PF6)F", "space_group": "P-1", "property": "band gap", "method": {"name": "HSE06, without phonons or spin–orbit coupling, but for the values that name the coupling", "program": "dft"}, "notes": ["Coordinates of k are in the reciprocal axes of the conventional cell."], "caution": "The crystal's structure or ground state is in some doubt; see the notes after the results.", "structure": {"cell": {"a": 4.607, "b": 7.026, "c": 7.57, "alpha": 104.43, "beta": 85.76, "gamma": 98.12}, "sites": [["Sr", "2i", 0.2377, 0.3163, 0.3312], ["P", "2i", 0.3371, 0.1857, 0.8135], ["F", "2i", 0.1187, -0.0138, 0.8257], ["F", "2i", 0.2, 0.1795, 0.6202], ["F", "2i", 0.0979, 0.319, 0.9214], ["F", "2i", 0.2556, 0.6031, 0.5882], ["F", "2i", 0.441, 0.619, 0.2031], ["F", "2i", 0.5268, 0.8084, 0.9934], ["F", "2i", 0.4216, -0.0483, 0.2928]], "relaxed_in": "r²SCAN", "starting_structure": "a guess, made by putting other elements into another crystal's structure, and relaxing or resizing it with learned potentials"}, "values": {"band_gap_eV": 9.16, "gap_type": "direct", "valence_top_at": "Γ", "conduction_bottom_at": "Γ", "least_direct_gap_eV": 9.16, "band_gap_with_spin_orbit_eV": 9.16}, "ground_state": {"method": "r²SCAN", "program": "dft", "energy_above_hull_meV_per_atom": 0, "band_gap_eV": 7.8, "magnetic_order": "none"}, "notes_on_the_results": {"notes": ["The valence bands are as high at the zone-boundary point k = (0, 0, 0.5), to within 0.01 eV.", "Spin–orbit coupling doesn't change the gap in r²SCAN on this structure, and so is taken not to change HSE06's.", "The remaining notes are on the crystal's structure and ground state.", "The crystal's relaxation moved far from the starting structure."], "on_the_method": {"known_error": "In our tests on 19 halides to which it gave over 6 eV, HSE06 was 2 eV narrower than the measured gap on average."}}, "run_times": {"this_property": ["HSE06 single point with band energies (18 atoms, 24 k-points, bands at 4 k-points): 15 s on 16 vCPUs (AMD EPYC).", "r²SCAN+SOC single point with band energies (18 atoms, 45 k-points, with a search for the band edges over many further k-points): 12 s on 16 vCPUs (AMD EPYC).", "Together these used 7.2 vCPU-minutes.", "Of these, the runs added for a study of the band edges with spin–orbit coupling (methods run: r²SCAN+SOC) used 3.2 vCPU-minutes.", "A calculation may also rest on runs that weren't added for it."]}}